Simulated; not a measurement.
{"formula": "Pd5PtIn2", "space_group": "Pbam", "property": "relaxed structure and formation energy", "method": {"name": "r²SCAN", "program": "dft", "known_error": "On alloys and other crystals with few anions or none in our tests, it missed measured formation enthalpies by 0.05 eV per atom and volumes by 1.5% on average. Its competing phases and elements may have used any of our builds. Put on one zero, their energies agreed within 0.13 meV per atom in nine of ten, but about one magnetic run in fifty ended in another state."}, "notes": ["A learned potential took the relaxation's first steps, and DFT finished it. No distortion of lower symmetry was looked for, except any that an order of spins or orbitals brings, so the crystal may be unstable against one.", "The values with spin–orbit coupling rest on a further run, with no atom moved. All the others leave it out.", "The hull is built from a list of measured and predicted phases of these elements, in the same method. Most of those were relaxed by a learned potential and then loosely by DFT, which in a few left the potential's cell as it was.", "In our tests the cohesive energies of 22 transition metals missed by 0.4 eV per atom on average, and a compound carries its elements' errors in proportion.", "The states at the Fermi level are averaged over about 0.1 eV.", "A label such as Pd1 counts that element's sites, in the structure's order.", "The formation energy is relative to fcc Pd (ferromagnetic in r²SCAN, unlike the real metal; the moments lower that metal by about 10 meV per Pd atom), fcc Pt and tetragonal In.", "Our list of phases has no other structure of this formula, so none was compared."], "values": {"formation_energy_eV_per_atom": -0.468, "energy_above_hull_meV_per_atom": 23, "cohesive_energy_eV_per_atom": 4.34, "band_gap_eV": 0.0, "states_at_fermi_level_per_eV_per_atom": 0.75, "unenhanced_sommerfeld_coefficient_mJ_per_K2_per_mol_of_atoms": 1.77, "density_g_per_cm3": 12.4, "volume_Å3_per_atom": 16.02, "magnetic_order": "none", "formation_energy_with_spin_orbit_eV_per_atom": -0.461, "band_gap_with_spin_orbit_eV": 0.0, "states_at_fermi_level_with_spin_orbit_per_eV_per_atom": 0.73, "dimensions_of_bonding": 3, "is_polar": false, "nearest_neighbours_Å": {"Pd–In": 2.82, "Pd–Pt": 2.82}, "neighbours": {"Pd1": "4 In at 2.82 Å, 2 Pt at 2.82 Å and 6 Pd (2 at 2.83 and 4 at 2.84 Å) [cuboctahedron]", "Pd2": "1 Pt at 2.82 Å, 4 In (2 at 2.82 and 2 at 2.83 Å) and 7 Pd (2 at 2.82 and 5 at 2.83 Å) [cuboctahedron]", "Pd3": "4 In (2 at 2.82 and 2 at 2.83 Å), 2 Pt at 2.82 Å and 6 Pd (4 at 2.83 and 2 at 2.84 Å) [cuboctahedron]", "Pt": "8 Pd at 2.82 Å and 4 In at 2.85 Å [cuboctahedron]", "In": "10 Pd (6 at 2.82 and 4 at 2.83 Å) and 2 Pt at 2.85 Å [cuboctahedron]"}, "shortest_distances_of_other_pairs_Å": {"In–In": 3.96}, "lowest_mixture_of_other_formulas": [{"formula": "Pd3In", "space_group": "I4/mmm", "share_of_atoms": 0.833, "formation_energy_eV_per_atom": -0.503, "structure_is_from": "the Materials Project"}, {"formula": "Pt3In", "space_group": "Pm-3m", "share_of_atoms": 0.167, "formation_energy_eV_per_atom": -0.433, "structure_is_from": "the Materials Project"}], "energy_above_that_mixture_meV_per_atom": 23}, "structure": {"cell": {"a": 5.649, "b": 11.304, "c": 4.013}, "sites": [["Pd", "2a", 0, 0, 0], ["Pd", "4g", 0.0057, 0.2507, 0], ["Pd", "4h", 0.2459, 0.6249, 0.5], ["Pt", "2c", 0, 0.5, 0], ["In", "4h", 0.2447, 0.8745, 0.5]], "relaxed_in": "r²SCAN", "before_relaxation": {"source": "a calculated one from the Alexandria database", "space_group": "Pbam", "cell": {"a": 5.683, "b": 11.368, "c": 4.077}, "sites": [["Pd", "2a", 0, 0, 0], ["Pd", "4g", 0.0047, 0.2506, 0], ["Pd", "4h", 0.2462, 0.6244, 0.5], ["Pt", "2c", 0, 0.5, 0], ["In", "4h", 0.2453, 0.8742, 0.5]]}}, "notes_on_the_results": {"notes": ["The relaxed crystal is itself among the listed phases, one from Alexandria.", "No lower state came from starting with parallel or opposed spins."]}, "run_times": {"relaxation_and_ground_state": ["The learned potential PET-MAD, first guess at the structure, which DFT may not use (16 atoms): 10 s on 4 vCPUs (AMD EPYC).", "r²SCAN single point, 5 runs (16 atoms): from 24 s (140 k-points, light settings) to 32 s (32 k-points, spin-polarised) on 4 vCPUs (Intel Xeon), summing to 2.4 min.", "r²SCAN single point, 9 runs: from 15 s (16 atoms, 140 k-points, spin-polarised, light settings) to 72 s (32 atoms, 80 k-points, spin-polarised, light settings) on 16 vCPUs (Intel Xeon), summing to 5.8 min.", "r²SCAN relaxation (16 atoms, 160 k-points, 5 steps): 23 s on 16 vCPUs (Intel Xeon).", "r²SCAN single point with band energies (16 atoms, 180 k-points, bands at 170 k-points): 41 s on 16 vCPUs (Intel Xeon).", "r²SCAN single point with density of states (16 atoms, 72 k-points, 576-point k-mesh for the density of states): 24 s on 16 vCPUs (Intel Xeon).", "r²SCAN+SOC single point with density of states (16 atoms, 72 k-points, 576-point k-mesh for the density of states): 67 s on 16 vCPUs (Intel Xeon).", "Together these used 2.4 vCPU-hours."]}}